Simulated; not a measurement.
{"formula": "FeSb4O12", "space_group": "P1", "property": "refractive index and optical absorption", "method": {"name": "r²SCAN+U by independent particles, moved to HSE06's gap, without excitons, local fields, phonons or spin–orbit coupling", "program": "dft", "known_error": "We have no test on magnets, and in our tests on 54 other crystals with direct gaps over 1.2 eV, it missed the refractive index measured below the gap by 3% on average."}, "notes": ["The onsets share the error of HSE06's gap. In our tests on 44 magnetic insulators of 3d metals, HSE06 missed the measured gap, mostly an edge of absorption, by 0.7 eV on average, and was usually too wide.", "The remaining notes are on the crystal's structure and ground state.", "In our tests on oxides, the gap in r²SCAN with a U missed measured ones by 0.5 eV on average, and was about as often too wide as too narrow.", "r²SCAN+U can choose the wrong magnetic order, or give one to a crystal that really has none."], "caution": "Some of these results are doubtful; see the notes after them.", "values": {"refractive_index_at_long_wavelengths": 2.05, "electronic_permittivity": 4.2, "refractive_index_at_589_nm": 2.26, "refractive_index_at_589_nm_by_polarisation": {"at 32° from c": 2.15, "along b": 2.25, "at 32° from a": 2.37}, "birefringence_at_long_wavelengths": 0.084, "birefringence_at_589_nm": 0.216, "abbe_number": null, "onset_of_direct_absorption_at_1_per_μm_eV": 2.22, "onset_above_band_gap_eV": 0.08, "onset_of_direct_absorption_at_10_per_μm_eV": 2.61, "direct_absorption_at_589_nm_per_μm": 0, "efficiency_of_an_ideal_solar_cell_0.5_μm_thick_by_direct_absorption_percent": 17.2}, "structure": {"cell": {"a": 5.125, "b": 5.425, "c": 7.436, "alpha": 85.14, "beta": 89.83, "gamma": 88.48}, "sites": [["Fe", "1a", 0.0037, 0.004, 0.0031], ["Sb", "1a", 0.0041, 0.5937, 0.7847], ["Sb", "1a", 0.4927, 0.1238, 0.2956], ["Sb", "1a", 0.5003, 0.1108, 0.7778], ["Sb", "1a", 0.971, 0.5799, 0.3016], ["O", "1a", 0.1048, 0.6335, 0.0491], ["O", "1a", 0.1777, 0.9247, 0.7584], ["O", "1a", 0.1577, 0.2688, 0.3536], ["O", "1a", 0.3061, 0.782, 0.357], ["O", "1a", 0.3251, 0.4282, 0.7287], ["O", "1a", 0.3586, 0.111, 0.041], ["O", "1a", 0.627, 0.0991, 0.5374], ["O", "1a", 0.6531, 0.4361, 0.2262], ["O", "1a", 0.7174, 0.8194, 0.8676], ["O", "1a", 0.806, 0.9233, 0.2258], ["O", "1a", 0.8168, 0.2863, 0.8692], ["O", "1a", 0.8632, 0.6153, 0.5452]], "relaxed_in": "r²SCAN+U (U = 2.5 eV on Fe)", "starting_structure": "a calculated one from the Alexandria database"}, "ground_state": {"method": "r²SCAN+U", "program": "dft", "energy_above_hull_meV_per_atom": 114, "magnetic_order": "antiferromagnetic"}, "notes_on_the_results": {"notes": ["Every transition is moved up by 1.42 eV, which makes the least direct gap 2.22 eV, as in HSE06. The band gap in HSE06 is 2.14 eV, and without phonons nothing is absorbed between the two.", "The transition across r²SCAN+U's least direct gap is forbidden or nearly so: its Kane energy 2|p|²/m is under 0.01 eV. No transition at that point up to 3.0 eV higher has a mean Kane energy of 1 eV.", "The polarisations' onsets lie close together: their spread, from where one reaches 1 per μm to where all do, is 0.01 eV.", "Up to 9 eV, the mean ε₂, smoothed, has peaks of 1.8 at 2.7 eV and 2.9 at 6.5 eV.", "The mean index rises by 0.1394 from 656 to 486 nm, for an Abbe number of 9.1, which doesn't count, since the crystal absorbs at or near those wavelengths.", "Sunlight (AM1.5G) offers 11.7 mA/cm² above the band gap of 2.14 eV, of which a film 500 nm thick on a mirror, with no reflection at its front, absorbs 10.2 by direct transitions. With only the radiative loss of a perfect absorber with that gap, a film's efficiency would be 17.2%. That is as uncertain as the absorption near the edge.", "The shift exceeds the gap that it corrects, so the strength of the absorption near the edge is uncertain. Where that absorption is strong, the index is uncertain too, even at long wavelengths. In a magnet one shift for all transitions is crude, and those within an ion's own shell, which colour many such crystals, are missing. If p, d or f levels of Sb form a band edge, spin–orbit coupling mixes them, which can brighten a weak or forbidden transition, though not one that parity forbids."]}, "run_times": {"this_property": ["HSE06 single point with band energies (34 atoms, 16 k-points, bands at 1 k-point, spin-polarised): 2.5 min on 16 vCPUs (AMD EPYC).", "r²SCAN+U single point with independent-particle optics, 2 runs (34 atoms, 96 k-points, spin-polarised): 2.5 min (1 k-point for the optics, 53 empty bands) and 84 min (103 empty bands) on 16 vCPUs (AMD EPYC).", "Together these used 24 vCPU-hours."]}}